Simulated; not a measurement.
{"formula": "LaZrSb", "space_group": "I4/mmm", "property": "magnetic ground state among collinear orders", "method": {"name": "r²SCAN+rVV10", "program": "dft", "known_error": "On metals with no moment on V to Ni or in an f shell in our tests, it told rightly whether a magnet has a net moment or is an antiferromagnet in 4 of 7, gave moments to 7 of 18 that have no magnetic order, and made weak magnets' moments several times too large. Its competing phases and elements may have used any of our builds. Put on one zero, their energies agreed within 0.13 meV per atom in nine of ten, but about one magnetic run in fifty ended in another state."}, "notes": ["The moments are spins alone, and a site's is that within a sphere whose radius is about 0.4 of its atom's shortest bond.", "The values with spin–orbit coupling rest on a further run, with no atom moved and the spins started along c. All the others leave it out.", "r²SCAN+rVV10 can give a metal moments that are too large, or that the real one lacks, and can choose the wrong order."], "caution": "Some of these results are doubtful; see the notes after them.", "values": {"magnetic_order": "antiferromagnetic", "kind_of_order_is_decided_in_this_method": true, "net_moment_μB_per_formula_unit": 0.0, "site_moments_μB": {"La": [0.21, -0.21]}, "with_spin_orbit": {"sizes_of_spin_moments_μB": {"La": 0.21}}, "without_it_on_the_same_k_points": {"sizes_of_spin_moments_μB": {"La": 0.21}}, "list_of_orders": [{"order": "the ground state's order (spins opposed in all of the La–La pairs at 6.28 Å)", "energy_meV_per_magnetic_atom": -2.3}, {"order": "parallel spins", "energy_meV_per_magnetic_atom": 0}, {"order": "spins opposed in all of the other Zr–Zr pairs at 4.37 Å (0.1 μB on La)", "energy_meV_per_magnetic_atom": 23}]}, "structure": {"cell": {"a": 4.366, "c": 17.593}, "sites": [["La", "4e", 0, 0, 0.1786], ["Zr", "4c", 0, 0.5, 0], ["Sb", "4e", 0, 0, 0.3786]], "relaxed_in": "r²SCAN+rVV10", "starting_structure": "a calculated one from the Alexandria database"}, "ground_state": {"method": "r²SCAN+rVV10", "program": "dft", "energy_above_hull_meV_per_atom": 51}, "notes_on_the_results": {"notes": ["By their coarse meshes of k-points, the list's energies can be several meV off.", "Spins are parallel out to 6.17 Å, and opposed in all of the La–La pairs at 6.28 Å and in none at 7.35 Å. The spins form (001) layers 2.5 to 6.3 Å apart, two up and two down.", "This is the lowest state found from nine collinear starts. The list's distances and energies, per La, are from rougher runs with fewer k-points, on the structure relaxed from parallel spins. With the full k-points, and relaxed only where that promised a gain, this state lies 5.1 meV per La below parallel spins. Relaxing this order promised next to no gain, so its structure is the one to which the parallel start relaxed. The list leaves out the state without moments, which lies at +56."]}}